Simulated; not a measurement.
{"series": "one dangling bond's passivants (at H136, a dangling bond on Si, backed by three Si (a model of the Pb1 centre)) in a stack of SiO₂ on Si(001), by the passivant", "what_changes": "the passivant", "about": "These values are gathered from the members' own records, and the series may have further members that aren't given here. A pair of members is compared in the methods that have both. The methods disagree on it if two put it in opposite orders, each by more than any stated margin, and it's otherwise too close to tell if one is within that margin. Signs are counted likewise. A percentage is null where the mean size is within the margin. Agreement between methods doesn't show that they're right.", "quantities": [{"quantity": "the energy that passivation takes up, in eV, with atoms exchanged with their elements and the Fermi level at mid-gap in Si"}, {"quantity": "the level 0/−1 with the passivant, in eV over the valence edge of Si", "methods_and_checks": ["Plane-wave PAW DFT, with waves that fade out about a cutoff of 510 eV and end at 561, the one k-point (¼, ¼, ¼) and 0.01 eV of Gaussian smearing. The meta-GGA r²SCAN and the screened hybrid HSE06 each relaxed all the atoms, at a fixed lattice. The learned potential PET-MAD proposed the forms. Each defect is in its lowest held charge, and a group such as OH is whole unless a note says otherwise. A layer's band edges are calculated apart, in the same functional on a k-mesh, and lined up by the potential at its inner atoms. They are the bulk material's, and lack a thin layer's confinement, though a monolayer's are those of the lone sheet. A crystal's have r²SCAN's shift from spin–orbit coupling, which nothing else has, and a glass's lie in the tails of its bands. Against 10 measured activation energies of H₂'s reaction with dangling bonds and of the H's loss, with zero-point terms, HSE06 was 0.35 eV off on average (16% of their size). That missed our marks, but beat predicting no change between like cases. The others' mean misses were: HISS 0.36 eV (17%), r²SCAN 0.39 eV (18%). At the Si and Ge of a channel, its barriers counted from H₂ in the gas were on average 0.33 eV too low (21%), and its energies to free an H atom 0.48 eV too high (18%). Some of the measured barriers count from H₂ dissolved in the oxide, which could move that first error by 0.1 eV (6%) either way. Those are all in Si, SiGe, SiC or SiO₂, and no other material's, passivant's or step's energy was checked. r²SCAN's anharmonic X–H stretches were on average 2.6% from 12 measured ones, some of them on free surfaces. That failed our check, as it did no better between like cases than predicting no change. Against 10 measured levels of dangling bonds at Si and SiC under SiO₂, HSE06 was 0.58 eV off on average (28% of the gap). That failed our check, as it did no better between like cases than predicting no change. On Si its +1/0 levels were on average 0.31 eV too low (28%), and its 0/−1 levels 0.13 eV too high (12%). On SiC those of a C adatom over a second-layer C, which may not be the measured centre, were 2.01 eV too high (62%). Against 46 measured levels of main-group defects in bulk crystals, placed in the middle of such stacks' channels, HSE06 gave a value for 43, and was 0.13 eV off on average (7% of the gap). That missed our marks, but beat predicting no change between like cases. Against 24 measured levels of transition metals placed likewise, HSE06 was 0.18 eV off on average (13% of the gap). That passed our check. Against 9 measured levels in insulators, which are less surely assigned, HSE06 gave a value for 7, and was 0.54 eV off on average (8% of the insulator's calculated gap), mostly too low. That missed our marks, but beat predicting no change between like cases. Against 36 measured valence offsets at insulators, HSE06 was 0.73 eV off on average (36% of their size), mostly too low. That missed our marks, but beat predicting no change between like cases. HSE06's isotropic hyperfine couplings were a median of 22% from 9 measured ones. That missed our marks, but beat predicting no change between like cases. For SiO₂ on Si(001), the HSE06 barrier for holes from Si into amorphous SiO₂, as a mean over its interfaces, is 0.74 eV (17%) under the median of 4 laboratories' measurements. For SiO₂ on Si(001), the HSE06 barrier for electrons from the valence edge of Si into amorphous SiO₂, as a mean over its interfaces, is 0.49 eV (12%) under the median of 2 laboratories' measurements."], "members": [{"member": "B in place of the Si", "HSE06": 0.94, "HISS": 1.2, "TASK": 0.71, "r²SCAN": 0.61}, {"member": "O", "note": "The stack was built round an H atom at this site, so a larger passivant may have less room than one that was there as the insulator grew. In HSE06 the passivant isn't only a cap, as it also bonds to other atoms: in charge +1 and 0, Si17. Such a charge's energies aren't those of one bond. With the passivant: In HSE06's charge +1 and 0 every held start rebonded, so that the defect left the site at which it was made, or spread into the glass. A level to a charge that stayed includes that rearrangement, which needn't be undone when the carrier returns. With the passivant: In r²SCAN charge 0 lies 0.88 eV lower, by its relaxation alone, once the defect has moved to a site nearby, which r²SCAN's values leave out and the other functionals' include. So its levels and U with that charge don't compare with theirs. With the passivant: In charge 0 the atoms ended in different forms in HSE06 and r²SCAN, so part of their difference is one of structure.", "HSE06": 1.24, "HISS": 1.6, "TASK": 0.58, "r²SCAN": 0.02}, {"member": "S", "note": "The stack was built round an H atom at this site, so a larger passivant may have less room than one that was there as the insulator grew. In HSE06 the passivant isn't only a cap, as it also bonds to other atoms: in charge +1, Si4; in charge 0, Si17. Such a charge's energies aren't those of one bond. With the passivant: In charge +1 the atoms ended in different forms in HSE06 and r²SCAN, so part of their difference is one of structure.", "HSE06": 0.62, "HISS": 0.78, "TASK": 0.34, "r²SCAN": 0.35}], "agreement": {"margin": 0.05, "HISS against HSE06": {"on_each_member's_sign": {"agree": 3, "disagree": 0}, "on_each_pair's_order": {"agree": 3, "disagree": 0}, "mean_difference": 0.26, "mean_absolute_difference_as_percent_of_the_mean_size": 27.9, "mean_absolute_difference_in_changes_between_members_as_percent_of_their_mean_size": 32.3}, "TASK against HSE06": {"on_each_member's_sign": {"agree": 3, "disagree": 0}, "on_each_pair's_order": {"agree": 2, "disagree": 1}, "mean_difference": -0.39, "mean_absolute_difference_as_percent_of_the_mean_size": 41.8, "mean_absolute_difference_in_changes_between_members_as_percent_of_their_mean_size": 69.4}, "r²SCAN against HSE06": {"on_each_member's_sign": {"agree": 2, "disagree": 0, "too_close_to_tell": 1}, "on_each_pair's_order": {"agree": 1, "disagree": 2}, "mean_difference": -0.607, "mean_absolute_difference_as_percent_of_the_mean_size": 65.0, "mean_absolute_difference_in_changes_between_members_as_percent_of_their_mean_size": 153.2}}}, {"quantity": "the binding energy against the free atoms or radicals, in eV, with the Fermi level at mid-gap in Si", "methods_and_checks": ["Plane-wave PAW DFT, with waves that fade out about a cutoff of 510 eV and end at 561, the one k-point (¼, ¼, ¼) and 0.01 eV of Gaussian smearing. The meta-GGA r²SCAN and the screened hybrid HSE06 each relaxed all the atoms, at a fixed lattice. The learned potential PET-MAD proposed the forms. Each defect is in its lowest held charge, and a group such as OH is whole unless a note says otherwise. A layer's band edges are calculated apart, in the same functional on a k-mesh, and lined up by the potential at its inner atoms. They are the bulk material's, and lack a thin layer's confinement, though a monolayer's are those of the lone sheet. A crystal's have r²SCAN's shift from spin–orbit coupling, which nothing else has, and a glass's lie in the tails of its bands. Against 10 measured activation energies of H₂'s reaction with dangling bonds and of the H's loss, with zero-point terms, HSE06 was 0.35 eV off on average (16% of their size). That missed our marks, but beat predicting no change between like cases. The others' mean misses were: HISS 0.36 eV (17%), r²SCAN 0.39 eV (18%). At the Si and Ge of a channel, its barriers counted from H₂ in the gas were on average 0.33 eV too low (21%), and its energies to free an H atom 0.48 eV too high (18%). Some of the measured barriers count from H₂ dissolved in the oxide, which could move that first error by 0.1 eV (6%) either way. Those are all in Si, SiGe, SiC or SiO₂, and no other material's, passivant's or step's energy was checked. r²SCAN's anharmonic X–H stretches were on average 2.6% from 12 measured ones, some of them on free surfaces. That failed our check, as it did no better between like cases than predicting no change. Against 10 measured levels of dangling bonds at Si and SiC under SiO₂, HSE06 was 0.58 eV off on average (28% of the gap). That failed our check, as it did no better between like cases than predicting no change. On Si its +1/0 levels were on average 0.31 eV too low (28%), and its 0/−1 levels 0.13 eV too high (12%). On SiC those of a C adatom over a second-layer C, which may not be the measured centre, were 2.01 eV too high (62%). Against 46 measured levels of main-group defects in bulk crystals, placed in the middle of such stacks' channels, HSE06 gave a value for 43, and was 0.13 eV off on average (7% of the gap). That missed our marks, but beat predicting no change between like cases. Against 24 measured levels of transition metals placed likewise, HSE06 was 0.18 eV off on average (13% of the gap). That passed our check. Against 9 measured levels in insulators, which are less surely assigned, HSE06 gave a value for 7, and was 0.54 eV off on average (8% of the insulator's calculated gap), mostly too low. That missed our marks, but beat predicting no change between like cases. Against 36 measured valence offsets at insulators, HSE06 was 0.73 eV off on average (36% of their size), mostly too low. That missed our marks, but beat predicting no change between like cases. HSE06's isotropic hyperfine couplings were a median of 22% from 9 measured ones. That missed our marks, but beat predicting no change between like cases. For SiO₂ on Si(001), the HSE06 barrier for holes from Si into amorphous SiO₂, as a mean over its interfaces, is 0.74 eV (17%) under the median of 4 laboratories' measurements. For SiO₂ on Si(001), the HSE06 barrier for electrons from the valence edge of Si into amorphous SiO₂, as a mean over its interfaces, is 0.49 eV (12%) under the median of 2 laboratories' measurements."], "members": [{"member": "Br", "note": "The stack was built round an H atom at this site, so a larger passivant may have less room than one that was there as the insulator grew.", "HSE06": 2.82, "HISS": 2.9, "r²SCAN": 2.98}, {"member": "CH₃", "note": "The stack was built round an H atom at this site, so a larger passivant may have less room than one that was there as the insulator grew.", "HSE06": 2.83, "HISS": 2.9, "r²SCAN": 2.82}, {"member": "Cl", "note": "The stack was built round an H atom at this site, so a larger passivant may have less room than one that was there as the insulator grew.", "HSE06": 3.62, "HISS": 3.68, "r²SCAN": 3.75}, {"member": "F", "note": "The stack was built round an H atom at this site, so a larger passivant may have less room than one that was there as the insulator grew.", "HSE06": 5.63, "HISS": 5.73, "r²SCAN": 5.76}, {"member": "H", "HSE06": 3.48, "HISS": 3.54, "r²SCAN": 3.5}, {"member": "NH₂", "note": "The stack was built round an H atom at this site, so a larger passivant may have less room than one that was there as the insulator grew.", "HSE06": 3.69, "HISS": 3.78, "r²SCAN": 3.72}, {"member": "O", "note": "The stack was built round an H atom at this site, so a larger passivant may have less room than one that was there as the insulator grew. In HSE06 the passivant isn't only a cap, as it also bonds to other atoms: in charge +1 and 0, Si17. Such a charge's energies aren't those of one bond. With the passivant: In HSE06's charge +1 and 0 every held start rebonded, so that the defect left the site at which it was made, or spread into the glass. A level to a charge that stayed includes that rearrangement, which needn't be undone when the carrier returns. With the passivant: In r²SCAN charge 0 lies 0.88 eV lower, by its relaxation alone, once the defect has moved to a site nearby, which r²SCAN's values leave out and the other functionals' include. So its levels and U with that charge don't compare with theirs. With the passivant: In charge 0 the atoms ended in different forms in HSE06 and r²SCAN, so part of their difference is one of structure.", "HSE06": 5.63, "HISS": 5.71, "r²SCAN": 5.35}, {"member": "OH", "note": "The stack was built round an H atom at this site, so a larger passivant may have less room than one that was there as the insulator grew.", "HSE06": 4.62, "HISS": 4.71, "r²SCAN": 4.71}, {"member": "S", "note": "The stack was built round an H atom at this site, so a larger passivant may have less room than one that was there as the insulator grew. In HSE06 the passivant isn't only a cap, as it also bonds to other atoms: in charge +1, Si4; in charge 0, Si17. Such a charge's energies aren't those of one bond. With the passivant: In charge +1 the atoms ended in different forms in HSE06 and r²SCAN, so part of their difference is one of structure.", "HSE06": 3.24, "HISS": 3.13, "r²SCAN": 3.49}, {"member": "SH", "note": "The stack was built round an H atom at this site, so a larger passivant may have less room than one that was there as the insulator grew.", "HSE06": 2.68, "HISS": 2.76, "r²SCAN": 2.81}], "agreement": {"margin": 0.05, "all methods": {"on_each_member's_sign": {"agree": 10, "disagree": 0}, "on_each_pair's_order": {"agree": 40, "disagree": 0, "too_close_to_tell": 5}}, "HISS against HSE06": {"on_each_member's_sign": {"agree": 10, "disagree": 0}, "on_each_pair's_order": {"agree": 43, "disagree": 0, "too_close_to_tell": 2}, "mean_difference": 0.06, "mean_absolute_difference_as_percent_of_the_mean_size": 2.1, "mean_absolute_difference_in_changes_between_members_as_percent_of_their_mean_size": 4.0}, "r²SCAN against HSE06": {"on_each_member's_sign": {"agree": 10, "disagree": 0}, "on_each_pair's_order": {"agree": 40, "disagree": 0, "too_close_to_tell": 5}, "mean_difference": 0.065, "mean_absolute_difference_as_percent_of_the_mean_size": 3.2, "mean_absolute_difference_in_changes_between_members_as_percent_of_their_mean_size": 12.1}}}, {"quantity": "the level +1/0 with the passivant, in eV over the valence edge of Si", "methods_and_checks": ["Plane-wave PAW DFT, with waves that fade out about a cutoff of 510 eV and end at 561, the one k-point (¼, ¼, ¼) and 0.01 eV of Gaussian smearing. The meta-GGA r²SCAN and the screened hybrid HSE06 each relaxed all the atoms, at a fixed lattice. The learned potential PET-MAD proposed the forms. Each defect is in its lowest held charge, and a group such as OH is whole unless a note says otherwise. A layer's band edges are calculated apart, in the same functional on a k-mesh, and lined up by the potential at its inner atoms. They are the bulk material's, and lack a thin layer's confinement, though a monolayer's are those of the lone sheet. A crystal's have r²SCAN's shift from spin–orbit coupling, which nothing else has, and a glass's lie in the tails of its bands. Against 10 measured activation energies of H₂'s reaction with dangling bonds and of the H's loss, with zero-point terms, HSE06 was 0.35 eV off on average (16% of their size). That missed our marks, but beat predicting no change between like cases. The others' mean misses were: HISS 0.36 eV (17%), r²SCAN 0.39 eV (18%). At the Si and Ge of a channel, its barriers counted from H₂ in the gas were on average 0.33 eV too low (21%), and its energies to free an H atom 0.48 eV too high (18%). Some of the measured barriers count from H₂ dissolved in the oxide, which could move that first error by 0.1 eV (6%) either way. Those are all in Si, SiGe, SiC or SiO₂, and no other material's, passivant's or step's energy was checked. r²SCAN's anharmonic X–H stretches were on average 2.6% from 12 measured ones, some of them on free surfaces. That failed our check, as it did no better between like cases than predicting no change. Against 10 measured levels of dangling bonds at Si and SiC under SiO₂, HSE06 was 0.58 eV off on average (28% of the gap). That failed our check, as it did no better between like cases than predicting no change. On Si its +1/0 levels were on average 0.31 eV too low (28%), and its 0/−1 levels 0.13 eV too high (12%). On SiC those of a C adatom over a second-layer C, which may not be the measured centre, were 2.01 eV too high (62%). Against 46 measured levels of main-group defects in bulk crystals, placed in the middle of such stacks' channels, HSE06 gave a value for 43, and was 0.13 eV off on average (7% of the gap). That missed our marks, but beat predicting no change between like cases. Against 24 measured levels of transition metals placed likewise, HSE06 was 0.18 eV off on average (13% of the gap). That passed our check. Against 9 measured levels in insulators, which are less surely assigned, HSE06 gave a value for 7, and was 0.54 eV off on average (8% of the insulator's calculated gap), mostly too low. That missed our marks, but beat predicting no change between like cases. Against 36 measured valence offsets at insulators, HSE06 was 0.73 eV off on average (36% of their size), mostly too low. That missed our marks, but beat predicting no change between like cases. HSE06's isotropic hyperfine couplings were a median of 22% from 9 measured ones. That missed our marks, but beat predicting no change between like cases. For SiO₂ on Si(001), the HSE06 barrier for holes from Si into amorphous SiO₂, as a mean over its interfaces, is 0.74 eV (17%) under the median of 4 laboratories' measurements. For SiO₂ on Si(001), the HSE06 barrier for electrons from the valence edge of Si into amorphous SiO₂, as a mean over its interfaces, is 0.49 eV (12%) under the median of 2 laboratories' measurements."], "members": [{"member": "O", "note": "The stack was built round an H atom at this site, so a larger passivant may have less room than one that was there as the insulator grew. In HSE06 the passivant isn't only a cap, as it also bonds to other atoms: in charge +1 and 0, Si17. Such a charge's energies aren't those of one bond. With the passivant: In HSE06's charge +1 and 0 every held start rebonded, so that the defect left the site at which it was made, or spread into the glass. A level to a charge that stayed includes that rearrangement, which needn't be undone when the carrier returns. With the passivant: In r²SCAN charge 0 lies 0.88 eV lower, by its relaxation alone, once the defect has moved to a site nearby, which r²SCAN's values leave out and the other functionals' include. So its levels and U with that charge don't compare with theirs. With the passivant: In charge 0 the atoms ended in different forms in HSE06 and r²SCAN, so part of their difference is one of structure.", "HSE06": 0.33, "HISS": 0.46, "TASK": -0.06}, {"member": "S", "note": "The stack was built round an H atom at this site, so a larger passivant may have less room than one that was there as the insulator grew. In HSE06 the passivant isn't only a cap, as it also bonds to other atoms: in charge +1, Si4; in charge 0, Si17. Such a charge's energies aren't those of one bond. With the passivant: In charge +1 the atoms ended in different forms in HSE06 and r²SCAN, so part of their difference is one of structure.", "HSE06": 0.11, "HISS": 0.25, "TASK": -0.22, "r²SCAN": 0.01}], "agreement": {"margin": 0.05, "HISS against HSE06": {"on_each_member's_sign": {"agree": 2, "disagree": 0}, "on_each_pair's_order": {"agree": 1, "disagree": 0}, "mean_difference": 0.135, "mean_absolute_difference_as_percent_of_the_mean_size": 61.4, "mean_absolute_difference_in_changes_between_members_as_percent_of_their_mean_size": 4.5}, "TASK against HSE06": {"on_each_member's_sign": {"agree": 0, "disagree": 2}, "on_each_pair's_order": {"agree": 1, "disagree": 0}, "mean_difference": -0.36, "mean_absolute_difference_as_percent_of_the_mean_size": 163.6, "mean_absolute_difference_in_changes_between_members_as_percent_of_their_mean_size": 27.3}}}]}